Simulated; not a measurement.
{"formula": "V2MoRh", "space_group": "P4/mmm", "property": "electric field gradients and quadrupole couplings", "method": {"name": "r²SCAN", "program": "dft", "known_error": "In our tests on 74 crystals, none a known magnet or with a U, 83 quadrupole couplings lay typically 10% from the measured ones, but small ones can be far off, and in four salts with nearly degenerate d orbitals Fe's Mössbauer splittings were mostly 1.6 to 3 times too large."}, "notes": ["The gradients are for atoms at rest. Vzz is the tensor's principal value of largest size. A coupling is the size of eQVzz/h, for the isotope's tabulated quadrupole moment Q (Stone, IAEA, INDC(NDS)-0833, 2021).", "The gradients are those of the magnetic state, whose order, uneven filling of the orbitals or slight distortion can give a site a gradient or an asymmetry that the structure's symmetry forbids. Where it makes a site's atoms differ, the largest is given. An NQR line leaves out the hyperfine field of that order, which would split it."], "caution": "Some of these results are doubtful; see the notes after them.", "structure": {"cell": {"a": 3.039, "c": 6.046}, "sites": [["V", "2g", 0, 0, 0.2419], ["Mo", "1c", 0.5, 0.5, 0], ["Rh", "1d", 0.5, 0.5, 0.5]], "relaxed_in": "r²SCAN", "starting_structure": "a calculated one from the Alexandria database"}, "values": {"sites": {"V": {"Vzz_1e21_V_per_m2": 0.4, "asymmetry": 0.0, "Vzz_axis": "along c", "isotope": "51V", "quadrupole_coupling_size_MHz": 0.505, "highest_NQR_line_MHz": 0.108}, "Mo": {"Vzz_1e21_V_per_m2": 6.93, "asymmetry": 0.0, "isotope": "95Mo", "quadrupole_coupling_size_MHz": 3.69, "highest_NQR_line_MHz": 1.11}, "Rh": {"Vzz_1e21_V_per_m2": -7.18, "asymmetry": 0.0}}}, "ground_state": {"method": "r²SCAN", "program": "dft", "energy_above_hull_meV_per_atom": 46, "magnetic_order": "ferrimagnetic", "kind_of_order_is_decided_in_this_method": false}, "notes_on_the_results": {"notes": ["By Löwdin's projections, V's d orbitals hold 3.84 electrons, and dxy + dx²−y² − (dxz + dyz)/2 − dz² is +0.04, with z along the axis of Vzz. These counts move charge from anions to cations, so they compare only between sites with like neighbours, and to about 0.03 electron. A positive imbalance makes Vzz more positive, but uneven p orbitals, which aren't counted, often outweigh it.", "At Mo and Rh, a coarser mesh of k-points may change the gradient by up to a quarter, or by 0.04 × 10²¹ V/m² where it is small.", "The remaining notes are on the crystal's structure and ground state.", "The magnetic order is undecided, since the lowest states are too close to rank with confidence. DFT often gives a metal weak moments that the real one lacks, so this one's may not be real."]}, "run_times": {"this_property": ["r²SCAN single point with electric field gradients, 2 runs (4 atoms, spin-polarised): 44 s (7,056 k-points) and 90 s (17,576 k-points) on 16 vCPUs (AMD EPYC).", "r²SCAN single point (4 atoms, 3,872 k-points, spin-polarised): 68 s on 4 vCPUs (AMD EPYC).", "Together these used 40 vCPU-minutes."]}}